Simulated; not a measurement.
{"formula": "Sr2GaSbO6", "space_group": "I4/m", "property": "relaxed structure and formation energy", "method": {"name": "r²SCAN", "program": "dft", "known_error": "On oxides and halides in our tests, it missed measured formation enthalpies by 0.07 eV per atom and volumes by 1% on average. Its competing phases and elements may have used any of our builds. Put on one zero, their energies agreed within 0.13 meV per atom in nine of ten, but about one magnetic run in fifty ended in another state."}, "notes": ["A learned potential took the relaxation's first steps, and DFT finished it. No distortion of lower symmetry was looked for, except any that an order of spins or orbitals brings, so the crystal may be unstable against one.", "The values with spin–orbit coupling rest on a further run, with no atom moved. All the others leave it out.", "The hull is built from a list of measured and predicted phases of these elements, in the same method. Most of those were relaxed by a learned potential and then loosely by DFT, which in a few left the potential's cell as it was.", "A label such as O1 counts that element's sites, in the structure's order.", "The gap in r²SCAN is typically 20 to 30% too narrow, by our tests."], "values": {"formation_energy_eV_per_atom": -2.471, "energy_above_hull_meV_per_atom": 0, "cohesive_energy_eV_per_atom": 5.07, "band_gap_eV": 2.25, "gap_is_direct": true, "least_direct_gap_eV": 2.25, "density_g_per_cm3": 6.3, "volume_Å3_per_atom": 12.2, "magnetic_order": "none", "formation_energy_with_spin_orbit_eV_per_atom": -2.466, "band_gap_with_spin_orbit_eV": 2.25, "least_direct_gap_with_spin_orbit_eV": 2.25, "dimensions_of_bonding": 3, "is_polar": false, "nearest_neighbours_Å": {"Ga–O": 1.98, "Sb–O": 1.98, "Sr–O": 2.61}, "neighbours": {"Sr": "12 O (4 at 2.61, 4 at 2.77 and 4 at 2.99 Å) [SrO₁₂ cuboctahedron]", "Ga": "6 O (4 at 1.98 and 2 at 2.00 Å) [GaO₆ octahedron]", "Sb": "6 O at 1.98 Å [SbO₆ octahedron]", "O1": "1 Sb at 1.98 Å, 1 Ga at 2.00 Å (Sb–O–Ga 180°) and 4 Sr at 2.77 Å", "O2": "1 Ga at 1.98 Å, 1 Sb at 1.98 Å (Ga–O–Sb 164°) and 4 Sr (2 at 2.61 and 2 at 2.99 Å)"}, "shortest_distances_of_other_pairs_Å": {"Sr–Ga": 3.41, "Sr–Sb": 3.41, "Sr–Sr": 3.91, "Ga–Sb": 3.91}, "lowest_mixture_of_other_formulas": [{"formula": "Sr2Sb2O7", "space_group": "Imma", "share_of_atoms": 0.481, "formation_energy_eV_per_atom": -2.335, "structure_is_from": "the Materials Project"}, {"formula": "Sr3Ga4O9", "space_group": "P-1", "share_of_atoms": 0.4, "formation_energy_eV_per_atom": -2.548, "structure_is_from": "the Materials Project"}, {"formula": "Sr6Sb2O11", "space_group": "P1", "share_of_atoms": 0.119, "formation_energy_eV_per_atom": -2.655, "structure_is_by_analogy": true}], "energy_above_that_mixture_meV_per_atom": -13}, "measured": ["Measured: band gap 3.83 eV (B-site ordered tetragonal double perovskite, powder, 300 K, diffuse reflectance).", "Measured: band gap 3.52 eV (powder, 295 K, diffuse reflectance).", "Measured: density 6.22 g/cm³ (tetragonal)."], "structure": {"cell": {"a": 5.535, "c": 7.961}, "sites": [["Sr", "4d", 0, 0.5, 0.25], ["Ga", "2a", 0, 0, 0], ["Sb", "2b", 0, 0, 0.5], ["O", "4e", 0, 0, 0.2513], ["O", "8h", 0.2151, 0.2847, 0]], "relaxed_in": "r²SCAN", "before_relaxation": {"source": "a calculated one from the Materials Project", "space_group": "I4/m", "cell": {"a": 5.595, "c": 8.106}, "sites": [["Sr", "4d", 0, 0.5, 0.25], ["Ga", "2a", 0, 0, 0], ["Sb", "2b", 0, 0, 0.5], ["O", "4e", 0, 0, 0.2521], ["O", "8h", 0.2081, 0.2914, 0]]}}, "notes_on_the_results": {"notes": ["Through its 12 O, Sr shares faces with 6 Sr, 4 Ga and 4 Sb, and corners with 12 Sr. Through its 6 O, Ga shares faces with 8 Sr, and corners with 6 Sb. Through its 6 O, Sb shares faces with 8 Sr, and corners with 6 Ga.", "The formation energy is relative to fcc Sr (ferromagnetic in r²SCAN, unlike the real metal; the moments lower that metal by about 8 meV per Sr atom), α-Ga, rhombohedral Sb and O₂ molecules.", "Another structure of this formula, one from the Materials Project in space group Fm-3m, lies 6 meV per atom above the crystal.", "The relaxed crystal is itself among the listed phases, one from the Materials Project, and the Materials Project or the COD lists a sample in its space group.", "No moments survive from a start with parallel spins.", "The band gap is direct, at Γ."]}, "run_times": {"relaxation_and_ground_state": ["r²SCAN single point, 2 runs (10 atoms, 4×4×4 k-mesh): 4 s and 14 s (spin-polarised) on 4 vCPUs (Intel Xeon).", "r²SCAN single point (10 atoms, 300 k-points): 3 s on 16 vCPUs (AMD EPYC).", "r²SCAN relaxation (10 atoms, 4×4×4 k-mesh, 5 steps): 8 s on 4 vCPUs (Intel Xeon 6975P-C).", "r²SCAN single point with band energies, 2 runs (10 atoms, 4×4×4 k-mesh): 4 s (bands at 26 k-points) and 8 s (bands at 80 k-points) on 4 vCPUs.", "r²SCAN+SOC single point with band energies (10 atoms, 4×4×4 k-mesh, bands at 8 k-points): 10 s on 4 vCPUs (Intel Xeon 6975P-C).", "Together these used 4.0 vCPU-minutes."]}}